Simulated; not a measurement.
{"formula": "Pd6CuAs", "space_group": "I4/mmm", "property": "optical response and colour of a metal", "method": {"name": "r²SCAN", "program": "dft", "known_error": "In our tests on 21 metals, its reflectance near 633 nm missed the measured one by 4 percentage points in the median, but by 19 to 28 in copper, TiN and AuAl₂, and in an earlier test by 38 in VN."}, "notes": ["The spectrum is that of independent particles, without local fields or spin–orbit coupling. The free electrons' damping isn't calculated, but taken as 0.1 eV. The transitions between bands are smeared by 0.1 eV, and their lifetimes, which would smooth peaks and dips, are left out.", "A reflectance is a flat surface's at normal incidence, and the colour is that of its mirror reflection in daylight. They and ε are means over polarisations. The film is free-standing and has that mean ε, and the sunlight is AM1.5G. The sphere is far smaller than the wavelength, and a value for a range is a mean over photon energy.", "The lowest plasmon is taken as the first energy at which ε₁ rises through zero with an ε₂ under 2, or under 5 if that zero is sharp."], "structure": {"cell": {"a": 4.098, "c": 13.81}, "sites": [["Pd", "4e", 0, 0, 0.2513], ["Pd", "8g", 0, 0.5, 0.1128], ["Cu", "2a", 0, 0, 0], ["As", "2b", 0, 0, 0.5]], "relaxed_in": "r²SCAN", "starting_structure": "a calculated one from the Alexandria database"}, "values": {"unscreened_plasma_energy_of_free_electrons_eV": 4.39, "least_unscreened_plasma_energy_over_polarisations_eV": 4.22, "polarisation_of_plasmon_and_onset": "none, as they are those of the mean ε", "lowest_plasmon_eV": null, "interband_onset_eV": null, "reflectance_percent": {"450 nm": 54, "550 nm": 58, "633 nm": 60, "650 nm": 61}, "permittivity_at_633_nm": {"ε1": -6.6, "ε2": 18}, "interband_ε2": {"0.5 eV": 82, "0.75 eV": 54, "1 eV": 32, "1.25 eV": 27, "1.5 eV": 23, "2 eV": 18, "3 eV": 12, "5 eV": 6.2}, "plasmonic_quality_−ε1/ε2_at_633_nm": 0.37, "colour_CIELAB": {"L*": 81, "a*": 0, "b*": 4, "C*": 4}, "sunlight_absorbed_by_an_opaque_piece_percent": 34, "daylight_through_a_10_nm_film_percent": 25, "width_of_hyperbolic_range_eV": 0.0, "absorption_of_a_small_sphere_in_water_um2_per_um3": {"400 to 700 nm": 18, "700 to 1350 nm": 4.9}, "mean_interband_ε2_from_800_to_2500_nm": 40}, "ground_state": {"method": "r²SCAN", "program": "dft", "energy_above_hull_meV_per_atom": 57, "magnetic_order": "none"}, "notes_on_the_results": {"notes": ["The free electrons' plasma energy is 4.39 eV (4.5 across c and 4.2 along c). The mean ε₁ first rises through zero at 6.16 eV, but with an ε₂ of 4.4 that is too damped to count as a plasmon. With such a loss a zero counts only if its width is under a fifth of its energy, and this one's width is 5.21 eV. The mean ε has no plasmon up to 24 eV.", "The mean ε₂ of the transitions between bands is already over 1 at 0.3 eV, the lowest energy that is looked at, so no onset is given.", "At 633 nm, depending on the polarisation, it reflects 59% across c and 62% along c, a contrast of 3 points.", "The absorption of a small sphere of it in water has no strong, clear peak between 0.5 and 5 eV, but rises to 75 μm² per μm³ by 5 eV. The sphere's plasmon needs ε₁ near −3.5 and a small ε₂.", "From 7.27 eV to 7.69 eV, ε₁ is negative for one polarisation and positive for another, and that is the widest of several such stretches. But to count as hyperbolic it has to be larger in size than ε₂ in both, and no such range is 0.05 eV wide. Within that stretch it comes nearest at 7.52 eV, where ε is −0.16 + 3.9i across c and 0.36 + 4.1i along c."]}, "run_times": {"this_property": ["r²SCAN single point with independent-particle optics (8 atoms, 512 k-points, 140 bands, k·p interpolation between the k-points): 2.4 min on 4 vCPUs (AMD EPYC)."]}}